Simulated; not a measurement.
{"formula": "Hf3Cu4Si4", "space_group": "Immm", "property": "Raman spectrum", "method": {"name": "harmonic modes at Γ, from force constants by perturbation theory in r²SCAN", "program": "The DFT code, with our own scripts for the modes and their symmetries", "known_error": "In our tests on 8 metals, half of 23 measured Raman lines were met within 2.1%, but three were 13 to 15% off."}, "notes": ["Only a few kinds of bond are examined in naming a mode's motion, so it may also stretch others.", "The lines' areas aren't calculated.", "The k-points can move a metal's low modes far: in our tests a denser mesh raised one by half in one metal, and made a large imaginary one real in another.", "Wavevectors q are in the reciprocal axes of the conventional cell.", "The values leave out spin–orbit coupling."], "caution": "Some of these results are doubtful; see the notes after them.", "structure": {"cell": {"a": 3.896, "b": 6.33, "c": 12.944}, "sites": [["Hf", "2a", 0, 0, 0], ["Hf", "4j", 0.5, 0, 0.3758], ["Cu", "8l", 0, 0.3069, 0.3297], ["Si", "4h", 0, 0.1919, 0.5], ["Si", "4i", 0, 0, 0.2155]], "relaxed_in": "r²SCAN", "starting_structure": "a calculated one from the Materials Project"}, "values": {"lines_allowed_by_symmetry": 15, "strongest_line_cm-1": null, "strongest_line_percent_of_area": null, "strongest_line_efficiency_1e-9_per_cm_per_sr": null, "total_efficiency_1e-9_per_cm_per_sr": null, "lines": [{"frequency_cm-1": 52, "symmetry": "B3g", "kinetic_energy_and_motion": "Hf 62%, Cu 32%"}, {"frequency_cm-1": 100, "symmetry": "B2g", "kinetic_energy_and_motion": "Cu 76%"}, {"frequency_cm-1": 111, "symmetry": "B3g", "kinetic_energy_and_motion": "Cu 58%, Hf 32%"}, {"frequency_cm-1": 127, "symmetry": "Ag", "kinetic_energy_and_motion": "Hf 78%, Cu 20%"}, {"frequency_cm-1": 142, "symmetry": "B2g", "kinetic_energy_and_motion": "Hf 85%"}, {"frequency_cm-1": 158, "symmetry": "B1g", "kinetic_energy_and_motion": "Cu 100%"}, {"frequency_cm-1": 166, "symmetry": "Ag", "kinetic_energy_and_motion": "Cu 77%, Hf 18%"}, {"frequency_cm-1": 166, "symmetry": "B3g", "kinetic_energy_and_motion": "Cu 91%"}, {"frequency_cm-1": 236, "symmetry": "Ag", "kinetic_energy_and_motion": "Cu 86%"}, {"frequency_cm-1": 303, "symmetry": "B1g", "kinetic_energy_and_motion": "Si 100%"}, {"frequency_cm-1": 323, "symmetry": "Ag", "kinetic_energy_and_motion": "Si 83%, Cu 15%; stretches Cu–Si"}, {"frequency_cm-1": 325, "symmetry": "B3g", "kinetic_energy_and_motion": "Si 90%; stretches Cu–Si"}, {"frequency_cm-1": 390, "symmetry": "B3g", "kinetic_energy_and_motion": "Si 90%; stretches Cu–Si"}, {"frequency_cm-1": 396, "symmetry": "Ag", "kinetic_energy_and_motion": "Si 98%; stretches Si–Si"}, {"frequency_cm-1": 402, "symmetry": "B2g", "kinetic_energy_and_motion": "Si 87%; stretches Cu–Si"}], "optical_modes_by_where_symmetry_allows_them": {"Raman": "5Ag + 2B1g + 3B2g + 5B3g", "infrared": "5B1u + 5B2u + 4B3u", "neither Raman nor infrared": "Au"}}, "ground_state": {"method": "r²SCAN", "program": "dft", "energy_above_hull_meV_per_atom": 2, "magnetic_order": "none"}, "notes_on_the_results": {"notes": ["In r²SCAN the crystal has no gap, so any laser would be in resonance.", "Its harmonic spectrum, by frozen waves, has a mode of 31i cm⁻¹ at q = (1/2, 0, 1/2), so the crystal may distort at 0 K, and all of this is for the undistorted structure."]}, "run_times": {"this_property": ["r²SCAN DFPT Γ-point phonons with their ground state (11 atoms, 648 k-points): 60 min on 16 vCPUs (AMD EPYC)."]}}